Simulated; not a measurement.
{"formula": "CmPSe4", "space_group": "P-1", "property": "relaxed structure and formation energy", "method": {"name": "r²SCAN+rVV10", "program": "dft", "known_error": "On compounds of Pa to Cm in our tests, with or without rVV10, it missed over 50 measured formation enthalpies by 0.07 to 0.08 eV per atom and 147 volumes by 2.2% on average."}, "notes": ["DFT took every step of the relaxation. No distortion of lower symmetry was looked for, except any that an order of spins or orbitals brings, so the crystal may be unstable against one.", "The values with spin–orbit coupling rest on a further run, with no atom moved and the spins started along c. All the others leave it out. With Pa to Cm we haven't tested the coupling's effect on the formation energy against measurement, and it can differ much between functionals and between programs.", "The hull is built from a list of measured and predicted phases of these elements, in the same method. Most of those were relaxed by a learned potential and then loosely by DFT, which in a few left the potential's cell as it was.", "In our tests the cohesive energies of Th to Cm missed by up to 1 eV per atom.", "The density takes Cm's mass number as 247.", "A label such as Se1 counts that element's sites, in the structure's order.", "Our list of phases has no other structure of this formula, so none was compared.", "Nearly all the compounds of Cm from which the hull is built are copies of like elements' compounds, so a missing competing phase is likelier than usual.", "Curium has no stable isotope, so this crystal is radioactive.", "The gap in r²SCAN+rVV10 is typically 20 to 30% too narrow, by our tests.", "r²SCAN+rVV10 can choose the wrong magnetic order, or give one to a crystal that really has none."], "structure": {"cell": {"a": 6.857, "b": 6.722, "c": 7.219, "alpha": 87.32, "beta": 86.64, "gamma": 84.91}, "sites": [["Cm", "2i", 0.2166, 0.2085, 0.0642], ["P", "2i", 0.2411, 0.6985, 0.2085], ["Se", "2i", 0.0216, 0.0911, 0.7333], ["Se", "2i", 0.2364, 0.6263, 0.9097], ["Se", "2i", 0.2561, 0.4339, 0.3906], ["Se", "2i", 0.4828, 0.8898, 0.2487]], "relaxed_in": "r²SCAN+rVV10", "before_relaxation": {"source": "a guess, made by putting other elements into another crystal's structure, with its cell estimated from like compounds, by learned potentials and a fit to DFT's volumes", "space_group": "P-1", "cell": {"a": 6.76, "b": 6.817, "c": 7.84, "alpha": 86.8, "beta": 89.02, "gamma": 89.4}, "sites": [["Cm", "2i", 0.2214, 0.2056, 0.0541], ["P", "2i", 0.2462, 0.6971, 0.1922], ["Se", "2i", 0.0097, 0.0908, 0.7563], ["Se", "2i", 0.2305, 0.6347, 0.9279], ["Se", "2i", 0.2601, 0.4277, 0.3484], ["Se", "2i", 0.4936, 0.8823, 0.2265]]}}, "values": {"formation_energy_eV_per_atom": -0.932, "energy_above_hull_meV_per_atom": 0, "cohesive_energy_eV_per_atom": 4.01, "band_gap_eV": 1.5, "gap_is_direct": false, "least_direct_gap_eV": 1.54, "density_g_per_cm3": 5.97, "volume_Å3_per_atom": 27.54, "magnetic_order": "antiferromagnetic", "kind_of_order_is_decided_in_this_method": true, "net_moment_μB_per_formula_unit": 0.0, "formation_energy_with_spin_orbit_eV_per_atom": -0.918, "band_gap_with_spin_orbit_eV": 1.49, "dimensions_of_bonding": 2, "is_polar": false, "nearest_neighbours_Å": {"P–Se": 2.16, "Cm–Se": 2.9}, "neighbours": {"Cm": "7 Se at 2.90 to 3.20 Å", "P": "4 Se at 2.16 to 2.24 Å", "Se1": "1 P at 2.22 Å and 2 Cm at 2.98 Å", "Se2": "1 P at 2.24 Å and 2 Cm at 2.98 and 3.20 Å", "Se3": "1 P at 2.16 Å and 1 Cm at 2.90 Å", "Se4": "1 P at 2.23 Å and 2 Cm at 3.00 and 3.02 Å"}, "shortest_distances_of_other_pairs_Å": {"Cm–P": 3.52}, "lowest_mixture_of_other_formulas": [{"formula": "Cm10Se19", "space_group": "P4_2/n", "share_of_atoms": 0.483, "formation_energy_eV_per_atom": -1.839, "structure_is_by_analogy": true}, {"formula": "P2Se3", "space_group": "P2_1/c", "share_of_atoms": 0.292, "formation_energy_eV_per_atom": -0.069, "structure_is_by_analogy": true}, {"formula": "P2Se7", "space_group": "P-1", "share_of_atoms": 0.225, "formation_energy_eV_per_atom": -0.041, "structure_is_by_analogy": true}], "energy_above_that_mixture_meV_per_atom": -14}, "notes_on_the_results": {"notes": ["Through its 7 Se, Cm shares edges with 3 Cm and 3 P, and a corner with 1 P. Through its 4 Se, P shares edges with 3 Cm, and a corner with 1 Cm.", "The strongest bonds, judged by their lengths, form layers, and the shortest contact between those is Se–Se at 3.67 Å.", "The formation energy is relative to antiferromagnetic distorted double hcp Cm, black P (measured enthalpies usually start from red P or else from white P, which lies higher) and trigonal Se.", "The band gap is indirect, from the zone-boundary point k = (0, 0, 0.5) to a point near k = (0, 0.06, 0.29). At their nearest, the two edges' k-points lie 0.19 Å⁻¹ apart. The least direct gap lies at a point near k = (0, 0.09, 0.37). Here k is in the reciprocal axes of the conventional cell."]}, "run_times": {"relaxation_and_ground_state": ["r²SCAN+rVV10 single point, 28 runs (spin-polarised): from 14 s (12 atoms, 36 k-points, light settings) to 4.6 min (24 atoms, 64 k-points, light settings) on 16 vCPUs, summing to 30 min.", "r²SCAN+rVV10 relaxation, 6 runs (12 atoms, spin-polarised): from 1.8 min (36 k-points, 4 steps) to 16 min (36 k-points, 19 steps) on 16 vCPUs, summing to 31 min.", "r²SCAN+rVV10 single point with band energies, 5 runs (12 atoms, spin-polarised): from 60 s (3×3×3 k-mesh, bands at 14 k-points) to 3.6 min (128 k-points, bands at 130 k-points) on 16 vCPUs (Intel Xeon), summing to 11 min.", "r²SCAN+rVV10+SOC single point with band energies (12 atoms, 3×3×3 k-mesh, bands at 14 k-points): 3.2 min on 16 vCPUs (AMD EPYC).", "Together these used 20 vCPU-hours."]}}